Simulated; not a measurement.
{"material": "amorphous Hf₀.₈La₀.₂O₁.₉ on Si", "family": "amorphous insulators on silicon, germanium and other cubic channels", "design": {"channel": "Si", "host": "Hf", "guest": "La", "share": 0.2, "nitrogen": 0}, "what": "one cell of amorphous Hf₀.₈La₀.₂O₁.₉", "formula": "Hf24La6O57", "method": "Quenched from the melt with the learned potential PET-MAD, which also gave the vibrations, and relaxed with its cell in r²SCAN (our DFT code). The gap with vibrations is from one snapshot, so its difference from the gap at rest is noisy. A gap is at Γ. It passes over one filled level for every 20 anions, and up to as many empty ones that are spread over fewer than ten atoms. The optical permittivity is from r²SCAN in VASP.", "check_against_measurements": {"summary": "This method failed its check, against internal photoemission from one group on 12 channels and photoemission from seven groups on silicon. Between channels, a change in the insulator's conduction edge over the channel's valence edge was 0.68 eV off (root mean square), where 0.5 was allowed and predicting no change gives 0.70. A change of insulator was 0.69 eV off for electrons, against 0.64, and 0.87 for holes, against 0.92. Without silica, both were about twice as far off as predicting no change. Against internal photoemission, the conduction edges of insulators other than silica lay 0.5 eV too low on silicon, on average, and 0.5 eV too high on germanium. Barriers for holes were 0.7 eV too high on average, and Al₂O₃'s and HfO₂'s on silicon 0.9 to 2.3 eV too high. Nine of the alloy channels weren't compared, SiGe among them. The channel's gap, which the barrier for electrons subtracts, is unchecked, as are the density, the permittivity and the bonds.", "properties": {}}, "caveats": ["By our own rule, a cell is partly crystallised if its cations' strongest Bragg peak is over half a perfect crystal's. Glassy ones have 0.15 to 0.4 of it, and some lie between.", "The hybrid's gaps of these glasses can miss those of real films by about 2 eV either way. Silica's is 9.9 eV against a measured 8.9 (Afanas'ev and Stesmans, 2000)."], "quench_ps": 14.1, "partly_crystallised": false, "density_g_cm3": 8.092, "optical_permittivity_zz": 3.993, "gap_ev": {"r2scan": 4.745, "hse06": 5.828, "dielectric_dependent_pbe0": 6.583, "dielectric_dependent_pbe0_with_vibrations": 6.443}, "cations": {"Hf": {"anions_around": 6.042, "median_bond_angstrom": 2.093}, "La": {"anions_around": 7.5, "median_bond_angstrom": 2.565}}, "largest_force_left_ev_angstrom": 0.032, "structure_from_learned_potential": {"lattice_angstrom": [[10.704, 0.0, 0.0], [0.0, 10.704, 0.0], [0.0, 0.0, 10.704]], "sites_fractional": [["O", 0.2045, 0.7255, 0.1633], ["O", 0.1425, 0.6743, 0.4331], ["Hf", 0.1634, 0.5013, 0.366], ["O", 0.316, 0.4434, 0.241], ["Hf", 0.3174, 0.8481, 0.815], ["O", 0.7771, 0.0607, 0.0465], ["Hf", 0.6814, 0.4193, 0.9334], ["O", 0.9982, 0.2582, 0.6506], ["O", 0.4226, 0.9578, 0.6827], ["Hf", 0.6033, 0.1954, 0.4735], ["O", 0.2043, 0.329, 0.4473], ["O", 0.5964, 0.9426, 0.8794], ["Hf", 0.6152, 0.9852, 0.703], ["O", 0.812, 0.5419, 0.2963], ["Hf", 0.8738, 0.8972, 0.0498], ["O", 0.6908, 0.1422, 0.3071], ["O", 0.9299, 0.8552, 0.4764], ["O", 0.4778, 0.4744, 0.6905], ["O", 0.1484, 0.0918, 0.4719], ["O", 0.6475, 0.9938, 0.5061], ["O", 0.5655, 0.275, 0.975], ["O", 0.6828, 0.8377, 0.332], ["O", 0.6232, 0.5314, 0.4665], ["O", 0.2189, 0.6965, 0.8898], ["O", 0.4742, 0.9655, 0.2244], ["Hf", 0.5932, 0.6277, 0.6268], ["Hf", 0.1855, 0.0591, 0.0069], ["La", 0.4051, 0.7826, 0.1246], ["Hf", 0.8977, 0.4664, 0.1427], ["O", 0.8086, 0.0198, 0.7202], ["O", 0.342, 0.1939, 0.0785], ["O", 0.4387, 0.0844, 0.4566], ["Hf", 0.3388, 0.38, 0.5978], ["O", 0.4954, 0.4925, 0.9613], ["O", 0.088, 0.2115, 0.9752], ["O", 0.8973, 0.7587, 0.1761], ["La", 0.5482, 0.0709, 0.0417], ["Hf", 0.8102, 0.9674, 0.4018], ["La", 0.0942, 0.8602, 0.301], ["O", 0.663, 0.581, 0.8113], ["Hf", 0.7169, 0.6931, 0.2127], ["Hf", 0.3699, 0.5608, 0.8353], ["O", 0.3372, 0.5399, 0.4681], ["O", 0.4716, 0.3257, 0.4607], ["O", 0.8408, 0.7983, 0.8926], ["O", 0.9865, 0.5185, 0.9778], ["O", 0.8035, 0.6237, 0.6013], ["O", 0.1883, 0.0298, 0.1965], ["Hf", 0.8299, 0.1734, 0.1885], ["O", 0.0472, 0.9313, 0.0128], ["O", 0.3941, 0.6964, 0.699], ["Hf", 0.0237, 0.2419, 0.4633], ["O", 0.6647, 0.798, 0.6983], ["O", 0.6639, 0.811, 0.076], ["Hf", 0.4134, 0.3666, 0.0767], ["O", 0.7532, 0.3222, 0.5267], ["O", 0.3454, 0.9433, 0.9811], ["O", 0.5382, 0.3583, 0.2161], ["O", 0.4587, 0.7314, 0.9154], ["O", 0.302, 0.2174, 0.6719], ["O", 0.8031, 0.3325, 0.8124], ["O", 0.2042, 0.0157, 0.8037], ["O", 0.5327, 0.6359, 0.2366], ["Hf", 0.6537, 0.7514, 0.8947], ["O", 0.2598, 0.468, 0.984], ["La", 0.3043, 0.165, 0.3048], ["O", 1.0, 0.4447, 0.4625], ["Hf", 0.8163, 0.2045, 0.6766], ["O", 0.3146, 0.8662, 0.3994], ["La", 0.908, 0.8073, 0.6836], ["O", 0.8756, 0.122, 0.491], ["O", 0.743, 0.5582, 0.0604], ["O", 0.2017, 0.8425, 0.6441], ["O", 0.234, 0.4701, 0.7269], ["Hf", 0.2599, 0.0462, 0.625], ["Hf", 0.8169, 0.4913, 0.4774], ["La", 0.0676, 0.3555, 0.8368], ["Hf", 0.143, 0.6018, 0.0391], ["O", 0.9093, 0.0052, 0.2444], ["Hf", 0.5061, 0.9095, 0.3997], ["O", 0.9546, 0.2843, 0.2777], ["O", 0.0724, 0.515, 0.2026], ["O", 0.6197, 0.1743, 0.6625], ["O", 0.4985, 0.7465, 0.4981], ["Hf", 0.4835, 0.485, 0.3392], ["O", 0.8049, 0.323, 0.0721], ["Hf", 0.3016, 0.7296, 0.5274]]}, "structure_after_r2scan": {"lattice_angstrom": [[10.741, -0.096, 0.239], [-0.096, 10.627, -0.268], [0.239, -0.268, 10.852]], "sites_fractional": [["O", 0.2018, 0.7193, 0.1673], ["O", 0.1373, 0.6654, 0.4341], ["Hf", 0.1538, 0.4917, 0.3569], ["O", 0.3085, 0.4432, 0.2361], ["Hf", 0.3117, 0.849, 0.8092], ["O", 0.808, 0.0531, 0.0561], ["Hf", 0.6628, 0.4391, 0.9061], ["O", 0.998, 0.2658, 0.6551], ["O", 0.4259, 0.965, 0.7004], ["Hf", 0.5941, 0.1968, 0.4897], ["O", 0.2038, 0.3355, 0.4565], ["O", 0.6053, 0.9644, 0.8995], ["Hf", 0.6119, 0.0017, 0.7229], ["O", 0.7971, 0.5437, 0.2893], ["Hf", 0.8762, 0.8761, 0.047], ["O", 0.6744, 0.1302, 0.3312], ["O", 0.9146, 0.8686, 0.4665], ["O", 0.4715, 0.4798, 0.6844], ["O", 0.1573, 0.0789, 0.482], ["O", 0.64, 0.9957, 0.5208], ["O", 0.5689, 0.2876, 0.9769], ["O", 0.6786, 0.8416, 0.3253], ["O", 0.6117, 0.5304, 0.4588], ["O", 0.2131, 0.6976, 0.8951], ["O", 0.4787, 0.9885, 0.2351], ["Hf", 0.5858, 0.6361, 0.6206], ["Hf", 0.206, 0.0568, 0.0048], ["La", 0.3925, 0.8139, 0.1289], ["Hf", 0.8884, 0.4746, 0.1299], ["O", 0.8074, 0.0355, 0.718], ["O", 0.3266, 0.1987, 0.0709], ["O", 0.4205, 0.0782, 0.4833], ["Hf", 0.3294, 0.3848, 0.5947], ["O", 0.4799, 0.4952, 0.9506], ["O", 0.0763, 0.2044, 0.0008], ["O", 0.8965, 0.7251, 0.1517], ["La", 0.6153, 0.1253, 0.1048], ["Hf", 0.8001, 0.9862, 0.3921], ["La", 0.0915, 0.8559, 0.3121], ["O", 0.6529, 0.5956, 0.8011], ["Hf", 0.7025, 0.6888, 0.2107], ["Hf", 0.3627, 0.5673, 0.8332], ["O", 0.3347, 0.5381, 0.4643], ["O", 0.4628, 0.3204, 0.4563], ["O", 0.8404, 0.8018, 0.8804], ["O", 0.9889, 0.5079, 0.9692], ["O", 0.7924, 0.6271, 0.5863], ["O", 0.2176, 0.9968, 0.1867], ["Hf", 0.958, 0.1485, 0.1364], ["O", 0.0411, 0.957, 0.027], ["O", 0.3834, 0.6979, 0.6925], ["Hf", 0.0378, 0.2274, 0.4667], ["O", 0.657, 0.8115, 0.6994], ["O", 0.6716, 0.8036, 0.0741], ["Hf", 0.405, 0.3674, 0.0689], ["O", 0.7376, 0.3297, 0.5359], ["O", 0.346, 0.9385, 0.972], ["O", 0.5168, 0.3348, 0.2129], ["O", 0.4549, 0.7362, 0.9072], ["O", 0.2822, 0.2303, 0.6827], ["O", 0.8039, 0.3381, 0.8224], ["O", 0.2049, 0.0203, 0.8118], ["O", 0.524, 0.6278, 0.2311], ["Hf", 0.6432, 0.7746, 0.8906], ["O", 0.2516, 0.4634, 0.9787], ["La", 0.3051, 0.1562, 0.3025], ["O", 0.9819, 0.4214, 0.4342], ["Hf", 0.8132, 0.2177, 0.6746], ["O", 0.3232, 0.8486, 0.3844], ["La", 0.8939, 0.8223, 0.6676], ["O", 0.8737, 0.1346, 0.49], ["O", 0.7289, 0.5331, 0.0518], ["O", 0.2076, 0.8536, 0.6354], ["O", 0.2241, 0.4787, 0.7264], ["Hf", 0.2727, 0.0508, 0.626], ["Hf", 0.8041, 0.488, 0.4636], ["La", 0.0821, 0.3415, 0.8353], ["Hf", 0.1379, 0.5993, 0.0396], ["O", 0.9169, 0.9863, 0.2439], ["Hf", 0.5079, 0.9148, 0.4044], ["O", 0.064, 0.2062, 0.2801], ["O", 0.0607, 0.5069, 0.199], ["O", 0.6147, 0.186, 0.6779], ["O", 0.4979, 0.7538, 0.5002], ["Hf", 0.4759, 0.4777, 0.3351], ["O", 0.8487, 0.2971, 0.1408], ["Hf", 0.3008, 0.7268, 0.5199]]}, "run_times": ["r²SCAN and HSE06 on the channel's crystal in our DFT code (8 atoms): 26 s on 16 vCPUs (Intel Xeon).", "melt, quench and vibrations of the glass with PET-MAD, 6 runs (87 atoms): 775 to 842 s each on 4 vCPUs (Intel Xeon).", "r²SCAN relaxation of the glass in our DFT code, 6 runs (87 atoms): 113 to 552 s each on 16 vCPUs (AMD EPYC, Intel Xeon).", "levels of the glass in our DFT code, once with HSE06 and twice with dielectric-dependent PBE0, 6 runs (87 atoms): 281 to 565 s each on 16 vCPUs (AMD EPYC).", "melt and quench of the insulator on the channel with PET-MAD, 10 runs (220 atoms): 549 to 1,159 s each on 16 vCPUs (AMD EPYC).", "r²SCAN relaxation of the stack in our DFT code, 10 runs (220 atoms): 213 to 543 s each on 16 vCPUs (AMD EPYC, Intel Xeon)."]}